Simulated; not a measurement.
{"material": "amorphous SiO₂/largely crystalline HfO₂ with an oxide layer of 50% Bi and 50% Sn, at 3.6×10¹⁴ cations/cm²", "family": "thinner and thicker dipole layers between amorphous silica and largely crystalline hafnia", "design": {"dopant": "Bi", "codopant": "Sn", "share": 50, "cations": 4}, "added_cations_1e14_per_cm2": {"Bi": 1.81, "Sn": 1.81}, "method": "Learned potentials made this structure. NEP89 quenched the two films, and PET-MAD relaxed them, and then, with every mass set to 25 u, melted the middle of the stack at 5000 K, held it at 3200 K for 4.5 ps, cooled it to 1400 K in 9 ps and then to 100 K, and relaxed it. r²SCAN at 500 eV (PAW, Γ point, dipole correction) then relaxed it for up to 12 steps, towards 0.12 eV/Å. Atoms tagged 0 stayed where the potentials put them, and those tagged 2 moved as one body. The undoped stacks' and crystalline oxides' values were calculated beforehand in the DFT code, with the same PAW files. A threshold shift is the vacuum step of a blank, which is the same stack with a layer of HfO₂, less this stack's. The blank's layer has as many cations as this one. What HSE06 adds to the blank is taken from a blank with eight. No cell was tested for whether bonds still join the silica to the hafnia.", "check_against_measurements": "At this dose the method failed its check. With La, Al and Y, mean shifts from the blank were 0.165 V off, where predicting no shift gives 0.166, though the three came out in the measured order. From the stack with no layer, which wasn't the check's zero, they were 0.05 V off. The measured values were interpolated or scaled from other doses, and the other elements and quantities are unchecked at this one. No measured shift was compared for Bi. No measured shift was compared for Sn.", "limits": "There is no silicon channel, gate metal or fixed charge, and the layer was put at the interface by hand. The potentials have no explicit long-range electrostatics. PET-MAD's energies favour large dipoles more than r²SCAN's do, so it probably exaggerates differences between layers. The slab's free faces can set its gap. The melt's height is fixed by an assumed volume for each oxide, which the added thickness mostly repeats.", "note": "This is one small glass. Its step scatters from glass to glass by 0.6 to 1.2 V, depending on the layer, so only the mean of many is a prediction. A state's shares are as the DFT code divides it among the atoms, and another division would give other shares.", "zero_of_the_shifts": "The blank only adds HfO₂ to HfO₂, which should shift nothing, yet its vacuum step lies 0.21 ± 0.05 V from that of the stack with no layer, for an unknown cause. So the zero of these shifts is unsure by about that much, and those from the blank were mostly more negative than the measured ones. This layer's mean shift is negative from the blank and positive from the stack with no layer, so the calculation doesn't show which way it moves a threshold.", "threshold_shift_of_all_cells_V": {"mean": -0.192, "standard_error": 0.061, "cells": 123, "mean_from_the_stack_with_no_layer": 0.01}, "r2SCAN": {"vacuum_step_hafnia_less_silica_eV": -2.297, "slab_gap_eV": 1.557, "highest_filled_state_shares": {"O": 0.95, "Si": 0.04, "Hf": 0.0, "Sn": 0.01, "Bi": 0.01}, "lowest_empty_state_shares": {"O": 0.5, "Si": 0.0, "Hf": 0.05, "Sn": 0.42, "Bi": 0.02}, "threshold_shift_V": 1.612, "largest_force_left_eV_per_angstrom": 0.223, "dopants": {"Bi": {"effective_coordination_number": 2.84, "oxygen_bond_angstrom": 2.136, "share_of_its_oxygens_on_Si": 0.67, "share_of_its_oxygens_on_Hf": 0.5}, "Sn": {"effective_coordination_number": 4.38, "oxygen_bond_angstrom": 2.007, "share_of_its_oxygens_on_Si": 0.78, "share_of_its_oxygens_on_Hf": 0.44}}, "Si_O_Si_bridges": 39, "oxygens_on_one_Si": 19, "O_O_bonds": 0}, "structure_from_the_learned_potentials": {"cell_angstrom": [10.5, 10.5, 28.0], "elements": "O O O Si O Si Si Si O O O O O O Si O Si Si O O O O O O Si O Si O O Si Si Si O Si O O O Si Si O O O O O O O O Si O O O Si O Si O O O O O O Si O Si O Si O Si O Si O Si O O O O O O O Hf O O O O O O Hf Hf Hf O Hf O Hf O O Hf O O O O O O O O O O Hf O O Hf O O O O Hf O Hf Hf O O O O Hf O Hf O O Hf O O O Hf Hf O O Hf Hf Hf Hf O Hf Hf O O Hf O Sn O O Bi O O O Sn Bi O", "tags": "10100011111111100111100011000101010111110011101110101110000000100111000011211211212212221111122212121121122211221111222221211221111121222221222111111111111", "positions_angstrom": [[6.405, 7.216, 11.307], [4.009, 0.845, 5.734], [2.59, 2.828, 11.631], [4.506, 9.771, 5.849], [3.148, 3.468, 6.202], [2.521, 4.906, 6.798], [3.273, 5.761, 9.695], [9.363, 2.161, 9.717], [4.755, 1.752, 10.751], [9.507, 5.691, 10.766], [5.866, 9.357, 13.707], [0.454, 9.882, 11.542], [3.317, 7.329, 10.122], [6.584, 6.871, 14.267], [6.038, 2.579, 14.195], [4.399, 2.02, 8.094], [7.486, 9.611, 6.04], [4.435, 0.861, 9.437], [3.49, 0.941, 13.076], [3.056, 0.012, 9.75], [2.105, 2.025, 16.143], [7.993, 0.663, 5.899], [10.472, 0.589, 6.284], [8.596, 8.468, 5.626], [7.26, 10.267, 13.584], [7.254, 5.55, 9.436], [9.773, 7.464, 6.182], [3.448, 8.718, 5.138], [9.188, 4.302, 8.312], [3.972, 2.154, 12.114], [3.411, 1.947, 6.797], [8.608, 4.785, 9.762], [0.634, 7.739, 5.293], [1.355, 3.59, 10.963], [2.069, 1.305, 7.455], [0.486, 8.696, 14.108], [8.313, 9.784, 12.46], [9.377, 9.98, 11.234], [10.17, 5.522, 12.271], [8.394, 3.306, 10.37], [2.666, 6.396, 6.09], [0.243, 10.16, 8.679], [8.97, 8.889, 10.054], [2.014, 4.918, 10.291], [0.402, 4.064, 12.193], [9.349, 5.873, 6.109], [5.653, 10.222, 9.475], [1.605, 7.713, 13.495], [0.892, 7.834, 9.826], [8.902, 1.745, 8.178], [9.033, 0.942, 10.68], [9.834, 4.478, 6.823], [4.773, 5.34, 10.261], [9.217, 1.116, 17.48], [0.431, 2.698, 9.927], [1.863, 9.152, 6.978], [10.144, 7.732, 7.759], [6.03, 9.548, 5.268], [9.42, 3.087, 6.018], [0.948, 4.583, 6.972], [9.185, 1.55, 6.577], [3.348, 5.159, 8.155], [6.003, 6.38, 9.986], [7.209, 9.273, 7.603], [2.166, 7.961, 5.864], [4.999, 3.072, 13.002], [10.241, 8.631, 9.081], [9.865, 0.764, 15.85], [1.078, 0.036, 7.339], [4.611, 9.432, 7.447], [5.838, 8.989, 8.401], [5.655, 7.423, 8.79], [2.926, 3.558, 18.612], [5.14, 1.934, 15.412], [1.677, 4.233, 22.81], [9.424, 5.02, 16.384], [7.91, 9.774, 14.997], [4.116, 0.724, 22.86], [1.31, 9.308, 18.634], [0.438, 4.552, 19.245], [1.712, 2.487, 20.853], [3.04, 8.266, 18.625], [1.676, 0.733, 22.806], [6.929, 7.728, 22.81], [0.734, 0.631, 19.292], [5.554, 4.228, 21.336], [0.305, 4.23, 21.334], [8.222, 5.976, 22.434], [1.381, 6.116, 17.392], [6.983, 2.476, 18.739], [6.746, 9.429, 17.549], [2.456, 5.39, 18.883], [6.933, 3.824, 14.691], [4.119, 4.226, 22.86], [5.553, 0.726, 21.338], [9.366, 0.729, 22.862], [1.299, 8.822, 16.658], [1.714, 9.478, 20.852], [8.249, 7.219, 18.769], [9.369, 4.228, 22.86], [10.418, 2.308, 17.617], [0.257, 7.728, 19.261], [9.685, 2.481, 21.044], [6.945, 1.347, 13.563], [8.702, 7.622, 15.916], [8.22, 9.476, 22.436], [9.69, 9.481, 21.046], [4.437, 2.476, 21.047], [8.042, 9.209, 18.984], [3.07, 0.283, 18.099], [6.964, 5.979, 20.851], [9.688, 5.979, 21.041], [4.009, 6.041, 17.74], [6.45, 5.924, 18.608], [6.655, 6.31, 16.689], [7.977, 5.486, 15.09], [8.219, 2.478, 22.437], [4.438, 9.475, 21.044], [6.965, 9.473, 20.853], [6.928, 4.23, 22.807], [1.678, 7.727, 22.804], [4.719, 9.498, 18.365], [1.714, 5.975, 20.848], [9.921, 9.198, 15.65], [7.869, 1.996, 17.019], [4.439, 5.976, 21.044], [0.302, 0.732, 21.337], [5.65, 0.794, 19.177], [8.053, 4.529, 18.635], [5.675, 4.11, 19.216], [2.876, 7.348, 16.64], [1.899, 1.966, 18.232], [9.37, 7.726, 22.857], [8.454, 0.93, 19.059], [0.305, 7.727, 21.332], [5.557, 7.726, 21.337], [2.969, 5.975, 22.432], [2.968, 2.478, 22.435], [4.118, 7.725, 22.861], [9.706, 5.745, 18.21], [2.97, 9.475, 22.434], [6.962, 2.477, 20.854], [6.925, 0.727, 22.807], [6.694, 8.255, 15.78], [0.838, 6.614, 12.573], [0.149, 2.755, 15.463], [9.556, 9.831, 17.715], [4.61, 8.652, 16.449], [3.509, 0.655, 15.149], [5.671, 7.828, 19.277], [2.561, 7.076, 14.663], [2.693, 8.531, 12.566], [2.168, 8.999, 10.709], [5.099, 7.452, 12.879], [9.077, 5.544, 13.441]]}, "structure_after_r2SCAN": {"cell_angstrom": [10.5, 10.5, 28.0], "elements": "O O O Si O Si Si Si O O O O O O Si O Si Si O O O O O O Si O Si O O Si Si Si O Si O O O Si Si O O O O O O O O Si O O O Si O Si O O O O O O Si O Si O Si O Si O Si O Si O O O O O O O Hf O O O O O O Hf Hf Hf O Hf O Hf O O Hf O O O O O O O O O O Hf O O Hf O O O O Hf O Hf Hf O O O O Hf O Hf O O Hf O O O Hf Hf O O Hf Hf Hf Hf O Hf Hf O O Hf O Sn O O Bi O O O Sn Bi O", "tags": "10100011111111100111100011000101010111110011101110101110000000100111000011211211212212221111122212121121122211221111222221211221111121222221222111111111111", "positions_angstrom": [[6.407, 7.151, 11.285], [4.009, 0.845, 5.734], [2.542, 2.677, 11.72], [4.506, 9.771, 5.849], [3.148, 3.468, 6.202], [2.521, 4.906, 6.798], [3.289, 5.689, 9.715], [9.357, 2.081, 9.728], [4.75, 1.735, 10.734], [9.472, 5.616, 10.729], [5.873, 8.899, 13.71], [0.497, 9.817, 11.597], [3.349, 7.235, 10.258], [6.475, 6.374, 14.172], [5.947, 2.215, 14.243], [4.399, 2.02, 8.094], [7.486, 9.611, 6.04], [4.443, 0.846, 9.406], [3.508, 0.694, 12.996], [3.072, -0.016, 9.767], [1.82, 1.899, 16.203], [7.993, 0.663, 5.899], [10.472, 0.589, 6.284], [8.596, 8.468, 5.626], [7.222, 9.884, 13.59], [7.226, 5.478, 9.388], [9.773, 7.464, 6.182], [3.448, 8.718, 5.138], [9.188, 4.302, 8.312], [3.946, 1.997, 12.1], [3.411, 1.947, 6.797], [8.569, 4.709, 9.732], [0.634, 7.739, 5.293], [1.364, 3.475, 10.97], [2.069, 1.305, 7.455], [0.517, 8.552, 14.101], [8.35, 9.618, 12.482], [9.419, 9.899, 11.259], [10.119, 5.39, 12.204], [8.382, 3.236, 10.365], [2.666, 6.396, 6.09], [0.243, 10.16, 8.679], [9.038, 8.816, 10.078], [2.078, 4.787, 10.331], [0.4, 3.965, 12.19], [9.349, 5.873, 6.109], [5.66, 10.212, 9.482], [1.575, 7.538, 13.426], [0.982, 7.832, 9.765], [8.902, 1.745, 8.178], [9.051, 0.866, 10.721], [9.834, 4.478, 6.823], [4.8, 5.282, 10.264], [9.08, 0.542, 17.584], [0.432, 2.614, 9.934], [1.863, 9.152, 6.978], [10.144, 7.732, 7.759], [6.03, 9.548, 5.268], [9.42, 3.087, 6.018], [0.948, 4.583, 6.972], [9.185, 1.55, 6.577], [3.348, 5.159, 8.155], [6.012, 6.341, 9.937], [7.209, 9.273, 7.603], [2.166, 7.961, 5.864], [4.955, 2.833, 13.089], [10.288, 8.618, 9.068], [9.799, 0.468, 15.848], [1.078, 0.036, 7.339], [4.611, 9.432, 7.447], [5.838, 8.989, 8.401], [5.655, 7.423, 8.79], [2.972, 3.027, 18.706], [4.97, 1.622, 15.447], [1.632, 3.622, 22.746], [9.636, 4.199, 16.073], [7.886, 9.315, 14.992], [4.071, 0.112, 22.796], [1.28, 8.739, 18.588], [0.445, 4.015, 19.122], [1.667, 1.875, 20.79], [3.008, 7.708, 18.513], [1.631, 0.122, 22.743], [6.883, 7.116, 22.747], [0.634, 0.02, 19.263], [5.508, 3.616, 21.273], [0.26, 3.618, 21.271], [8.177, 5.365, 22.371], [1.324, 5.536, 17.247], [6.74, 1.769, 18.707], [6.641, 8.92, 17.424], [2.458, 4.868, 18.797], [6.95, 3.375, 14.738], [4.073, 3.614, 22.797], [5.508, 0.114, 21.274], [9.321, 0.117, 22.799], [1.178, 8.254, 16.635], [1.669, 8.866, 20.789], [8.312, 6.744, 18.703], [9.324, 3.616, 22.796], [10.24, 1.757, 17.891], [0.306, 7.077, 19.174], [9.64, 1.869, 20.981], [6.787, 0.934, 13.653], [8.761, 7.042, 15.774], [8.175, 8.864, 22.372], [9.645, 8.87, 20.983], [4.392, 1.864, 20.983], [7.858, 8.656, 18.927], [2.945, -0.186, 18.055], [6.918, 5.367, 20.788], [9.643, 5.367, 20.978], [3.896, 5.486, 17.55], [6.592, 5.384, 18.521], [6.658, 5.914, 16.61], [7.905, 5.11, 14.956], [8.174, 1.866, 22.374], [4.393, 8.863, 20.981], [6.919, 8.861, 20.79], [6.883, 3.618, 22.744], [1.633, 7.115, 22.74], [4.638, 8.908, 18.236], [1.669, 5.363, 20.784], [9.843, 8.722, 15.606], [7.779, 1.441, 17.05], [4.393, 5.364, 20.981], [0.257, 0.12, 21.273], [5.526, 0.179, 19.098], [8.189, 4.198, 18.35], [5.766, 3.545, 19.115], [2.787, 6.812, 16.494], [1.826, 1.477, 18.436], [9.325, 7.115, 22.793], [8.286, 0.296, 19.091], [0.26, 7.116, 21.268], [5.511, 7.114, 21.274], [2.924, 5.364, 22.369], [2.923, 1.866, 22.372], [4.073, 7.114, 22.797], [9.834, 5.335, 18.116], [2.924, 8.863, 22.371], [6.917, 1.865, 20.791], [6.88, 0.115, 22.744], [6.56, 7.8, 15.646], [0.719, 6.542, 12.495], [-0.115, 2.397, 15.991], [9.43, 9.337, 17.627], [4.509, 8.147, 16.31], [3.303, 0.452, 15.037], [5.702, 7.31, 19.176], [2.463, 6.722, 14.53], [2.703, 8.396, 12.6], [2.207, 8.97, 10.73], [4.969, 7.083, 12.724], [9.007, 5.298, 13.364]]}, "run_times": ["melt and quench of 2 cells with the learned potential PET-MAD, 64 runs (155 atoms): 1,879 to 5,284 s each on 4 vCPUs (AMD EPYC, Intel Xeon).", "r²SCAN relaxation, 128 runs (155 atoms): 81 to 1,087 s each on 16 vCPUs (AMD EPYC, Intel Xeon).", "HSE06 single point, 4 runs (155 atoms): 502 to 830 s each on 16 vCPUs (AMD EPYC, Intel Xeon)."]}